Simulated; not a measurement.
{"formula": "GaC3NH12", "space_group": "R3m", "property": "relaxed structure and formation energy", "method": {"name": "r²SCAN+rVV10", "program": "dft", "known_error": "On molecular and organic crystals with hydrogen in our tests, none with a Hubbard U, it put 14 formation energies 0.1 eV per atom below their measured enthalpies, and made volumes 5% too small, on average. Its competing phases and elements may have used any of our builds. Put on one zero, their energies agreed within 0.13 meV per atom in nine of ten, but about one magnetic run in fifty ended in another state."}, "notes": ["A learned potential took the relaxation's first steps, and DFT finished it. No distortion of lower symmetry was looked for, except any that an order of spins or orbitals brings, so the crystal may be unstable against one.", "The hull is built from a list of measured and predicted phases of these elements, in the same method. Most of those were relaxed by a learned potential and then loosely by DFT, which in a few left the potential's cell as it was.", "The formation energy leaves out zero-point energy, which matters with so much hydrogen.", "The cohesive energy is relative to free atoms, and not to free molecules.", "An organic compound can lie far above the hull and still keep, since its bonds change only over high barriers.", "A label such as H1 counts that element's sites, in the structure's order.", "Our list of phases has no other structure of this formula, so none was compared.", "In a crystal of molecules, the gap in r²SCAN+rVV10 was typically 35 to 45% narrower than by G₀W₀ in our tests."], "structure": {"cell": {"a": 9.101, "c": 6.494}, "sites": [["N", "3a", 0, 0, 0.0033], ["H", "9b", 0.0889, 0.9111, 0.248], ["H", "9b", 0.2361, 0.7639, 0.3049], ["H", "18c", 0.023, 0.2417, 0.0237], ["Ga", "3a", 0, 0, 0.6852], ["C", "9b", 0.0882, 0.9118, 0.0794]], "relaxed_in": "r²SCAN+rVV10", "before_relaxation": {"source": "a measured one from the Crystallography Open Database", "space_group": "R3m", "cell": {"a": 9.297, "c": 6.665}, "sites": [["N", "3a", 0, 0, 0], ["H", "9b", 0.0862, 0.9138, 0.2247], ["H", "9b", 0.2406, 0.7594, 0.3281], ["H", "18c", 0.0211, 0.2244, 0.028], ["Ga", "3a", 0, 0, 0.6878], ["C", "9b", 0.0863, 0.9137, 0.0751]]}}, "values": {"formation_energy_eV_per_atom": -0.116, "energy_above_hull_meV_per_atom": 195, "cohesive_energy_eV_per_atom": 3.59, "band_gap_eV": 5.98, "gap_is_direct": false, "least_direct_gap_eV": 6.13, "density_g_per_cm3": 1.41, "volume_Å3_per_atom": 9.13, "magnetic_order": "none", "dimensions_of_bonding": 0, "is_polar": true, "nearest_neighbours_Å": {"H–C": 1.09, "N–C": 1.47, "H–Ga": 1.56}, "neighbours": {"N": "3 C at 1.47 Å and 1 Ga at 2.07 Å", "H1": "1 C at 1.10 Å", "H2": "1 Ga at 1.56 Å", "H3": "1 C at 1.09 Å", "Ga": "3 H at 1.56 Å and 1 N at 2.07 Å [GaH₃N, with angles of 101 and 116°]", "C": "3 H (2 at 1.09 and 1 at 1.10 Å) and 1 N at 1.47 Å"}, "lowest_mixture_of_other_formulas": [{"formula": "CH4", "space_group": "I-43m", "share_of_atoms": 0.882, "formation_energy_eV_per_atom": -0.258, "structure_is_from": "the Materials Project"}, {"formula": "GaN", "space_group": "P6_3mc", "share_of_atoms": 0.118, "formation_energy_eV_per_atom": -0.713, "structure_is_from": "the Materials Project"}], "energy_above_that_mixture_meV_per_atom": 195}, "measured": ["Measured at 150 K: a = 9.297 Å and c = 6.665 Å (Brain et al., Journal of the Chemical Society Dalton Transactions, 1998; COD 7027051). The relaxed volume is 6.6% smaller. In the measured cell, the relaxed fractional coordinates put every atom but H within 0.04 Å of its measured place, and every H within 0.19 Å. A measured place of H is often rough, above all where it was found with X-rays, which hardly see H and put it too near the atom that it is bonded to.", "Measured: volume 9.78 Å³/atom (150 K, diffraction)."], "notes_on_the_results": {"notes": ["Its volume ends 7% smaller than in the measured structure from which it began. The calculation leaves out thermal and zero-point expansion.", "The strongest bonds, judged by their lengths, form separate GaC₃NH₁₂ groups, and the shortest contact between those is H–H at 2.35 Å.", "The formation energy is relative to N₂ molecules, H₂ molecules, α-Ga and graphite.", "The relaxed crystal is itself among the listed phases, and the Materials Project or the COD lists a sample in its space group.", "No moments survive from a start with parallel spins.", "The band gap is indirect, from the zone-boundary point k = (0.5, 0.5, 0) to the zone-boundary point k = (0.5, 0, 0.5). The least direct gap lies at a point near k = (0.36, 0.28, 0.5). Here k is in the reciprocal axes of the conventional cell."]}, "run_times": {"relaxation_and_ground_state": ["r²SCAN+rVV10 single point (17 atoms, 4×4×4 k-mesh, spin-polarised): 11 s on 4 vCPUs (AMD EPYC).", "r²SCAN+rVV10 relaxation, 2 runs (17 atoms): 7 s (224 k-points, 2 steps) and 11 s (4×4×4 k-mesh, 10 steps) on 16 vCPUs (AMD EPYC).", "r²SCAN+rVV10 single point with band energies (17 atoms, 4×4×4 k-mesh, bands at 64 k-points): 8 s on 16 vCPUs (AMD EPYC).", "r²SCAN+rVV10 single point with band energies (17 atoms, 4×4×4 k-mesh, bands at 46 k-points): 10 s on 4 vCPUs (AMD EPYC).", "Together these used 8.3 vCPU-minutes."]}}